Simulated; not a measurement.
{"material": "amorphous SiO₂/largely crystalline HfO₂ with an oxide layer of Ti, at 10.9×10¹⁴ cations/cm²", "family": "thinner and thicker dipole layers between amorphous silica and largely crystalline hafnia", "design": {"dopant": "Ti", "codopant": null, "share": 50, "cations": 12}, "added_cations_1e14_per_cm2": {"Ti": 10.88}, "method": "Learned potentials made this structure. NEP89 quenched the two films, and PET-MAD relaxed them, and then, with every mass set to 25 u, melted the middle of the stack at 5000 K, held it at 3200 K for 4.5 ps, cooled it to 1400 K in 9 ps and then to 100 K, and relaxed it. r²SCAN at 500 eV (PAW, Γ point, dipole correction) then relaxed it for up to 12 steps, towards 0.12 eV/Å. Atoms tagged 0 stayed where the potentials put them, and those tagged 2 moved as one body. The undoped stacks' and crystalline oxides' values were calculated beforehand in the DFT code, with the same PAW files. A threshold shift is the vacuum step of a blank, which is the same stack with a layer of HfO₂, less this stack's. The blank's layer has as many cations as this one. What HSE06 adds to the blank is taken from a blank with eight. No cell was tested for whether bonds still join the silica to the hafnia.", "check_against_measurements": "At this dose the method failed its check. With La, Al and Y, mean shifts from the blank were 0.37 V off, where predicting no shift gives 0.29, though the three came out in the measured order. From the stack with no layer, which wasn't the check's zero, they were 0.20 V off. The measured values were interpolated or scaled from other doses, and the other elements and quantities are unchecked at this one. Measured with Ti alone, in other stacks: about +0.25 V for 1 nm of its oxide (Maeng et al., Applied Physics Letters 96, 082905, 2010).", "limits": "There is no silicon channel, gate metal or fixed charge, and the layer was put at the interface by hand. The potentials have no explicit long-range electrostatics. PET-MAD's energies favour large dipoles more than r²SCAN's do, so it probably exaggerates differences between layers. The slab's free faces can set its gap. The melt's height is fixed by an assumed volume for each oxide, which the added thickness mostly repeats.", "note": "This is one small glass. Its step scatters from glass to glass by 0.6 to 1.2 V, depending on the layer, so only the mean of many is a prediction. A state's shares are as the DFT code divides it among the atoms, and another division would give other shares.", "zero_of_the_shifts": "The blank only adds HfO₂ to HfO₂, which should shift nothing, yet its vacuum step lies 0.41 ± 0.05 V from that of the stack with no layer, for an unknown cause. So the zero of these shifts is unsure by about that much, and those from the blank were mostly more negative than the measured ones. This layer's mean shift is negative from the blank and positive from the stack with no layer, so the calculation doesn't show which way it moves a threshold.", "threshold_shift_of_all_cells_V": {"mean": -0.198, "standard_error": 0.073, "cells": 126, "mean_from_the_stack_with_no_layer": 0.211}, "r2SCAN": {"vacuum_step_hafnia_less_silica_eV": -2.303, "slab_gap_eV": 3.099, "highest_filled_state_shares": {"Si": 0.03, "O": 0.97, "Hf": 0.0, "Ti": 0.0}, "lowest_empty_state_shares": {"Si": 0.0, "O": 0.19, "Hf": 0.03, "Ti": 0.78}, "threshold_shift_V": 0.31, "largest_force_left_eV_per_angstrom": 0.11, "dopants": {"Ti": {"effective_coordination_number": 4.44, "oxygen_bond_angstrom": 1.879, "share_of_its_oxygens_on_Si": 0.41, "share_of_its_oxygens_on_Hf": 0.39}}, "Si_O_Si_bridges": 39, "oxygens_on_one_Si": 18, "O_O_bonds": 0}, "structure_from_the_learned_potentials": {"cell_angstrom": [10.5, 10.5, 30.0], "elements": "Si Si Si O O Si O Si O O O O O Si O Si O Si O O O Si O O Si O O O O O Si Si Si O Si Si O Si O O O O Si O Si O O O O O Si Si O O O Si Si O O O Si O O Si O O O O O O O O O O Hf O Hf Hf Hf O O Hf O O O O O O Hf Hf O Hf Hf O O Hf Hf O O Hf Hf Hf O O O Hf O Hf O Hf Hf O O O O O Hf O O Hf O O O O O O O O O O Hf O O O O O Hf O O Hf O O O Hf Ti O O Ti O O O Ti Ti Ti Ti O O O O O Ti O O O O O O O O Ti O Ti Ti O O O Ti O Ti O", "tags": "011111111000010101011101111100100011001111100111110000000001000010010111211122221121122112212122121221212111221211121122111121211211222121222221111111111111111111111111111111111111", "positions_angstrom": [[6.223, 4.49, 6.467], [6.776, 4.455, 9.47], [8.65, 3.125, 11.06], [0.373, 2.847, 13.551], [8.897, 4.457, 11.964], [1.75, 5.534, 10.625], [1.029, 4.892, 9.313], [9.657, 7.581, 14.1], [5.393, 5.435, 12.596], [4.187, 0.811, 5.816], [7.568, 8.087, 5.918], [6.368, 3.982, 7.995], [7.666, 4.291, 5.719], [9.243, 7.932, 17.467], [9.73, 7.758, 7.399], [4.893, 1.312, 11.887], [4.166, 2.169, 8.011], [4.269, 9.518, 13.654], [9.373, 4.705, 7.653], [7.162, 3.159, 10.386], [1.394, 0.249, 13.831], [1.498, 9.315, 13.095], [4.89, 8.663, 6.272], [0.552, 8.354, 14.004], [8.369, 9.835, 15.122], [7.337, 7.312, 11.706], [8.396, 8.572, 14.108], [6.403, 9.365, 10.454], [3.679, 10.112, 8.11], [10.27, 10.38, 7.127], [6.911, 9.44, 8.915], [9.988, 9.17, 8.141], [6.169, 7.696, 6.727], [6.127, 0.39, 8.292], [6.015, 8.234, 11.556], [4.66, 5.77, 11.179], [9.416, 6.224, 5.37], [9.2, 7.764, 5.864], [9.699, 3.086, 9.843], [3.226, 5.072, 11.029], [6.21, 8.773, 19.347], [9.927, 7.573, 10.424], [0.89, 8.302, 10.255], [8.571, 9.499, 8.818], [10.389, 3.931, 8.666], [4.742, 7.381, 11.027], [8.802, 1.878, 12.057], [7.992, 5.52, 9.728], [1.964, 7.117, 10.318], [5.582, 8.825, 13.007], [9.216, 4.729, 6.023], [3.746, 9.859, 6.49], [6.428, 7.874, 8.351], [5.076, 3.48, 5.862], [2.205, 9.547, 5.949], [0.645, 10.102, 5.794], [0.906, 2.618, 6.124], [0.977, 9.071, 8.761], [0.717, 1.18, 5.322], [5.436, 5.137, 9.952], [3.995, 2.358, 6.39], [5.842, 6.102, 6.429], [2.51, 2.918, 5.998], [4.596, 0.791, 8.773], [4.441, 1.008, 10.36], [0.59, 2.769, 7.744], [10.373, 3.712, 5.447], [1.092, 9.321, 11.521], [10.183, 8.895, 5.098], [6.837, 2.807, 14.086], [2.955, 8.644, 13.3], [9.519, 6.462, 13.006], [9.719, 4.644, 23.079], [4.001, 0.434, 12.913], [9.698, 7.352, 20.776], [2.89, 0.652, 19.402], [0.97, 0.509, 23.372], [6.219, 8.418, 24.469], [2.715, 3.171, 24.472], [6.219, 9.891, 23.08], [4.486, 0.776, 21.252], [9.754, 2.123, 20.733], [6.218, 1.919, 22.887], [0.878, 0.753, 20.978], [6.154, 5.914, 19.311], [4.467, 1.874, 24.844], [0.969, 1.879, 24.845], [4.469, 3.318, 20.965], [7.911, 4.861, 19.395], [9.718, 3.173, 24.472], [2.72, 9.894, 23.086], [1.28, 9.992, 19.172], [6.216, 3.17, 24.471], [1.968, 2.489, 15.706], [0.969, 7.127, 24.845], [9.722, 8.422, 24.474], [5.951, 3.455, 16.851], [2.719, 1.922, 22.886], [4.726, 10.019, 17.678], [4.468, 0.507, 23.371], [4.466, 5.756, 23.365], [6.171, 2.204, 20.774], [6.222, 7.168, 22.882], [4.446, 6.066, 21.208], [7.964, 1.875, 24.843], [7.821, 9.954, 19.771], [8.75, 9.282, 16.605], [4.35, 4.703, 19.424], [7.97, 7.124, 24.838], [0.968, 5.761, 23.369], [6.179, 7.344, 20.79], [0.965, 4.321, 24.898], [7.951, 3.324, 20.733], [2.642, 3.446, 19.247], [0.99, 6.065, 21.223], [4.467, 4.316, 24.893], [1.022, 4.726, 19.494], [0.934, 8.535, 20.563], [9.725, 1.924, 22.888], [2.719, 8.42, 24.471], [4.842, 1.937, 16.103], [7.932, 6.046, 21.183], [1.405, 5.228, 14.817], [7.995, 8.563, 21.201], [7.967, 4.317, 24.894], [0.908, 3.322, 21.045], [9.721, 9.894, 23.085], [8.018, 0.824, 21.278], [9.896, 3.297, 18.983], [6.218, 4.641, 23.079], [2.696, 2.14, 20.776], [9.221, 0.549, 14.445], [4.47, 7.122, 24.838], [2.717, 7.171, 22.885], [9.729, 7.173, 22.886], [1.369, 5.036, 17.322], [7.967, 5.756, 23.367], [2.718, 5.996, 19.33], [2.715, 4.644, 23.083], [7.968, 0.506, 23.372], [4.471, 9.564, 24.896], [7.967, 9.566, 24.897], [0.971, 9.57, 24.902], [2.722, 7.393, 20.732], [4.583, 9.991, 19.705], [2.952, 8.725, 18.946], [4.717, 2.855, 12.313], [7.66, 1.399, 13.391], [6.068, 3.43, 18.947], [1.694, 10.079, 17.14], [6.886, 10.478, 14.962], [5.682, 0.459, 16.372], [8.958, 2.165, 17.66], [8.226, 5.343, 15.999], [10.482, 4.632, 13.429], [7.178, 1.568, 17.099], [9.377, 0.805, 19.037], [2.731, 7.458, 16.309], [3.994, 4.128, 14.731], [4.409, 8.621, 21.004], [2.638, 4.084, 15.948], [4.309, 9.719, 15.288], [8.058, 4.022, 17.383], [10.073, 1.845, 16.44], [8.174, 6.704, 17.442], [6.414, 0.863, 12.225], [9.193, 4.449, 14.829], [4.194, 4.369, 17.337], [0.352, 7.684, 17.52], [0.591, 1.585, 14.766], [9.728, 5.839, 19.413], [3.166, 9.132, 16.902], [1.161, 6.518, 16.283], [9.714, 6.832, 15.547], [6.51, 4.961, 15.54], [9.184, 8.58, 19.014], [5.366, 3.953, 13.607], [0.889, 5.165, 11.923], [8.745, 6.349, 11.182], [6.169, 0.701, 19.464]]}, "structure_after_r2SCAN": {"cell_angstrom": [10.5, 10.5, 30.0], "elements": "Si Si Si O O Si O Si O O O O O Si O Si O Si O O O Si O O Si O O O O O Si Si Si O Si Si O Si O O O O Si O Si O O O O O Si Si O O O Si Si O O O Si O O Si O O O O O O O O O O Hf O Hf Hf Hf O O Hf O O O O O O Hf Hf O Hf Hf O O Hf Hf O O Hf Hf Hf O O O Hf O Hf O Hf Hf O O O O O Hf O O Hf O O O O O O O O O O Hf O O O O O Hf O O Hf O O O Hf Ti O O Ti O O O Ti Ti Ti Ti O O O O O Ti O O O O O O O O Ti O Ti Ti O O O Ti O Ti O", "tags": "011111111000010101011101111100100011001111100111110000000001000010010111211122221121122112212122121221212111221211121122111121211211222121222221111111111111111111111111111111111111", "positions_angstrom": [[6.223, 4.49, 6.467], [6.756, 4.564, 9.43], [8.608, 3.252, 11.045], [0.19, 3.009, 13.617], [8.889, 4.615, 11.902], [1.718, 5.565, 10.619], [0.981, 4.932, 9.324], [9.497, 7.761, 14.048], [5.298, 5.481, 12.507], [4.187, 0.811, 5.816], [7.568, 8.087, 5.918], [6.368, 3.982, 7.995], [7.666, 4.291, 5.719], [8.898, 8.054, 17.348], [9.73, 7.758, 7.399], [4.788, 1.374, 11.858], [4.166, 2.169, 8.011], [4.145, 9.579, 13.629], [9.373, 4.705, 7.653], [7.105, 3.317, 10.42], [1.276, 0.422, 13.789], [1.355, 9.455, 13.117], [4.89, 8.663, 6.272], [0.385, 8.561, 14.088], [8.144, 9.98, 15.01], [7.216, 7.317, 11.72], [8.23, 8.745, 13.963], [6.397, 9.395, 10.451], [3.679, 10.112, 8.11], [10.27, 10.38, 7.127], [6.911, 9.446, 8.908], [9.988, 9.17, 8.141], [6.169, 7.696, 6.727], [6.127, 0.39, 8.292], [5.933, 8.293, 11.547], [4.609, 5.864, 11.076], [9.416, 6.224, 5.37], [9.2, 7.764, 5.864], [9.659, 3.118, 9.841], [3.219, 5.095, 10.879], [5.834, 9.064, 19.226], [9.865, 7.648, 10.385], [0.838, 8.361, 10.277], [8.571, 9.499, 8.818], [10.389, 3.931, 8.666], [4.633, 7.481, 11.01], [8.733, 2.027, 12.066], [7.988, 5.615, 9.651], [1.888, 7.164, 10.414], [5.46, 8.877, 12.995], [9.216, 4.729, 6.023], [3.746, 9.859, 6.49], [6.428, 7.874, 8.351], [5.076, 3.48, 5.862], [2.205, 9.547, 5.949], [0.645, 10.102, 5.794], [0.906, 2.618, 6.124], [0.977, 9.071, 8.761], [0.717, 1.18, 5.322], [5.445, 5.342, 9.841], [3.995, 2.358, 6.39], [5.842, 6.102, 6.429], [2.51, 2.918, 5.998], [4.596, 0.791, 8.773], [4.373, 1.0, 10.347], [0.59, 2.769, 7.744], [10.373, 3.712, 5.447], [0.964, 9.397, 11.54], [10.183, 8.895, 5.098], [6.653, 2.97, 13.982], [2.796, 8.743, 13.321], [9.542, 6.648, 12.939], [9.349, 4.973, 22.963], [3.916, 0.497, 12.896], [9.329, 7.62, 20.65], [2.504, 0.952, 19.289], [0.6, 0.838, 23.256], [5.849, 8.747, 24.353], [2.345, 3.5, 24.355], [5.849, 10.22, 22.964], [4.104, 1.096, 21.141], [9.429, 2.394, 20.626], [5.848, 2.248, 22.77], [0.548, 1.058, 20.92], [5.77, 6.217, 19.186], [4.097, 2.204, 24.728], [0.599, 2.208, 24.728], [4.136, 3.632, 20.868], [7.522, 5.181, 19.234], [9.349, 3.502, 24.355], [2.35, 10.223, 22.97], [0.89, 10.315, 19.034], [5.846, 3.499, 24.355], [1.779, 2.644, 15.761], [0.599, 7.456, 24.729], [9.352, 8.751, 24.357], [5.65, 3.616, 16.777], [2.349, 2.251, 22.77], [4.352, 10.39, 17.6], [4.098, 0.837, 23.255], [4.096, 6.085, 23.248], [5.844, 2.513, 20.663], [5.852, 7.497, 22.766], [4.079, 6.38, 21.093], [7.595, 2.204, 24.726], [7.472, 10.212, 19.649], [8.402, 9.404, 16.505], [3.993, 4.988, 19.324], [7.6, 7.454, 24.722], [0.598, 6.09, 23.252], [5.799, 7.651, 20.67], [0.595, 4.651, 24.782], [7.633, 3.622, 20.561], [2.307, 3.734, 19.159], [0.633, 6.391, 21.109], [4.097, 4.645, 24.776], [0.677, 4.993, 19.393], [0.537, 8.846, 20.398], [9.355, 2.253, 22.772], [2.35, 8.749, 24.355], [4.641, 2.129, 15.869], [7.546, 6.358, 21.046], [1.135, 5.475, 14.786], [7.625, 8.886, 21.109], [7.597, 4.646, 24.778], [0.556, 3.628, 20.964], [9.351, 10.223, 22.968], [7.684, 1.133, 21.144], [9.648, 3.473, 18.846], [5.848, 4.97, 22.963], [2.348, 2.433, 20.675], [9.058, 0.682, 14.418], [4.1, 7.452, 24.722], [2.348, 7.5, 22.768], [9.359, 7.502, 22.769], [1.043, 5.262, 17.261], [7.598, 6.085, 23.251], [2.371, 6.291, 19.222], [2.346, 4.973, 22.967], [7.598, 0.835, 23.255], [4.101, 9.894, 24.78], [7.597, 9.895, 24.781], [0.601, 9.899, 24.785], [2.343, 7.706, 20.602], [4.215, 10.309, 19.603], [2.595, 9.027, 18.836], [4.524, 2.912, 12.256], [7.528, 1.574, 13.337], [5.721, 3.711, 18.851], [1.354, 10.331, 17.005], [6.681, 10.666, 14.852], [5.426, 0.632, 16.246], [8.689, 2.367, 17.573], [7.917, 5.477, 15.859], [10.387, 4.815, 13.398], [6.884, 1.713, 17.074], [9.162, 0.955, 18.934], [2.452, 7.69, 16.308], [3.654, 4.322, 14.575], [4.034, 8.937, 20.899], [2.399, 4.286, 15.866], [4.172, 9.807, 15.263], [7.744, 4.176, 17.284], [9.801, 2.099, 16.345], [7.849, 6.789, 17.354], [6.329, 0.977, 12.158], [8.916, 4.655, 14.716], [3.876, 4.553, 17.212], [0.02, 7.902, 17.491], [0.446, 1.727, 14.775], [9.374, 6.05, 19.338], [2.851, 9.382, 16.859], [0.883, 6.757, 16.258], [9.41, 7.045, 15.518], [6.181, 5.062, 15.439], [8.705, 8.698, 18.891], [5.123, 4.04, 13.538], [0.941, 5.148, 11.963], [8.669, 6.454, 11.119], [5.816, 0.98, 19.405]]}, "run_times": ["melt and quench of 2 cells with the learned potential PET-MAD, 64 runs (180 atoms): 2,387 to 5,662 s each on 4 vCPUs (AMD EPYC, Intel Xeon).", "r²SCAN relaxation, 128 runs (180 atoms): 97 to 650 s each on 16 vCPUs (AMD EPYC, Intel Xeon).", "HSE06 single point, 4 runs (180 atoms): 464 to 600 s each on 16 vCPUs (AMD EPYC)."]}